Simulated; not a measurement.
{"formula": "Sc2PdAu", "space_group": "Fm-3m", "property": "optical response and colour of a metal", "method": {"name": "r²SCAN", "program": "dft", "known_error": "In our tests on 21 metals, its reflectance near 633 nm missed the measured one by 4 percentage points in the median, but by 19 to 28 in copper, TiN and AuAl₂, and in an earlier test by 38 in VN."}, "notes": ["The spectrum is that of independent particles, without local fields or spin–orbit coupling. The free electrons' damping isn't calculated, but taken as 0.1 eV. The transitions between bands are smeared by 0.1 eV, and their lifetimes, which would smooth peaks and dips, are left out.", "A reflectance is a flat surface's at normal incidence, and the colour is that of its mirror reflection in daylight. They and ε are means over polarisations. The film is free-standing and has that mean ε, and the sunlight is AM1.5G. The sphere is far smaller than the wavelength, and a value for a range is a mean over photon energy. The dip is the lowest clear local minimum from 390 to 750 nm, and its place is only rough.", "r²SCAN puts the filled d bands of Au too high, so any transitions from them begin too low, in a true metal by some tenths of an eV.", "The lowest plasmon is taken as the first energy at which ε₁ rises through zero with an ε₂ under 2, or under 5 if that zero is sharp. The strongest peak of energy loss can lie far higher. Over 8 eV ε₁ often grazes zero, so the plasmon can be many eV wide, and another zero could have counted. Its energy hasn't been tested against measurement."], "structure": {"cell": {"a": 6.68}, "sites": [["Sc", "8c", 0.25, 0.25, 0.25], ["Pd", "4a", 0, 0, 0], ["Au", "4b", 0.5, 0.5, 0.5]], "relaxed_in": "r²SCAN", "starting_structure": "a calculated one from the Alexandria database"}, "values": {"unscreened_plasma_energy_of_free_electrons_eV": 6.21, "lowest_plasmon_eV": 11.72, "interband_onset_eV": null, "reflectance_percent": {"450 nm": 23, "550 nm": 34, "633 nm": 57, "650 nm": 59}, "permittivity_at_633_nm": {"ε1": -4.4, "ε2": 5.1}, "dip_in_reflectance": {"wavelength_nm": 490, "reflectance_percent": 20}, "interband_ε2": {"0.5 eV": 19, "0.75 eV": 9.1, "1 eV": 6.0, "1.25 eV": 5.1, "1.5 eV": 5.5, "2 eV": 4.4, "3 eV": 6.3, "5 eV": 11}, "plasmonic_quality_−ε1/ε2_at_633_nm": 0.87, "colour_CIELAB": {"L*": 67, "a*": 19, "b*": 20, "C*": 28}, "sunlight_absorbed_by_an_opaque_piece_percent": 38, "daylight_through_a_10_nm_film_percent": 65, "absorption_of_a_small_sphere_in_water_um2_per_um3": {"400 to 700 nm": 29, "700 to 1350 nm": 7.9}, "mean_interband_ε2_from_800_to_2500_nm": 7.6}, "ground_state": {"method": "r²SCAN", "program": "dft", "energy_above_hull_meV_per_atom": 9, "magnetic_order": "none"}, "notes_on_the_results": {"notes": ["The mean ε₁ first rises through zero at 2.33 eV, but with an ε₂ of 3.7 that is too damped to count as a plasmon. With such a loss a zero counts only if its width is under a fifth of its energy, and this one's width is 0.62 eV. The lowest zero that is sharp, or has little loss, is the plasmon at 11.72 eV.", "Up to 8 eV, the mean ε₂ of the transitions between bands has a local peak of 11 at 5.2 eV. It is already over 1 at 0.3 eV, the lowest energy that is looked at, so no onset is given. A clear window, in which it stays under 1 just above the plasmon, is looked for only where the plasmon lies under 5 eV.", "Between 0.5 and 5 eV, a small sphere of it in water absorbs with its most prominent peak at 2.12 eV, where its cross-section for each volume is 50 μm² per μm³ and ε is −2.5 + 4.3i. The sphere's plasmon needs ε₁ near −3.5 and a small ε₂.", "The remaining notes are on the crystal's structure and ground state.", "The crystal's relaxation began in space group Fmmm with 4 atoms in the primitive cell, and ended within 0.03 Å of the higher symmetry of space group Fm-3m."]}, "run_times": {"this_property": ["r²SCAN single point with independent-particle optics (4 atoms, 9×9×9 k-mesh, 69 bands, k·p interpolation between the k-points): 26 s on 4 vCPUs (AMD EPYC)."]}}